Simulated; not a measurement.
{"formula": "Ba8As3P2", "space_group": "P2/m", "property": "band gap and magnetic moments under pressure", "method": {"name": "r²SCAN+rVV10, from cells of slightly less and more volume with the shape and atoms relaxed, at 0 K", "program": "dft", "known_error": "In our tests of r²SCAN on nine mostly stiff crystals without moments, the gap's dE/d ln V was on average 1.0 eV from the measured one and its dE/dP 7 meV per GPa, though a soft crystal's error per GPa can be many times that, and those tests say nothing of a magnet's slopes."}, "notes": ["The remaining notes are on the crystal's structure and ground state.", "r²SCAN+rVV10 can choose the wrong magnetic order, or give one to a crystal that really has none."], "caution": "Some of these results are doubtful; see the notes after them.", "structure": {"cell": {"a": 8.811, "b": 5.083, "c": 12.355, "beta": 104.22}, "sites": [["Ba", "2m", 0.1239, 0, 0.3953], ["Ba", "2m", 0.3622, 0, 0.1511], ["Ba", "2n", 0.1036, 0.5, 0.8571], ["Ba", "2n", 0.3607, 0.5, 0.6019], ["As", "1a", 0, 0, 0], ["As", "2n", 0.2715, 0.5, 0.307], ["P", "2m", 0.2348, 0, 0.6904]], "relaxed_in": "r²SCAN+rVV10", "starting_structure": "a calculated one from the Alexandria database"}, "values": {"gap_slope_with_pressure_meV_per_GPa": 110, "gap_slope_with_log_volume_eV": -2.27, "least_direct_gap_slope_with_log_volume_eV": 0.34, "log_moment_slope_with_log_volume": -0.01, "hydrostatic_bulk_modulus_GPa": 20.6}, "ground_state": {"method": "r²SCAN+rVV10", "program": "dft", "energy_above_hull_meV_per_atom": 95, "band_gap_eV": 0.24, "magnetic_order": "ferromagnetic", "kind_of_order_is_decided_in_this_method": false}, "notes_on_the_results": {"notes": ["With 1% less and more volume (steps of 0.01 in ln V), and the shape and atoms relaxed, in the same magnetic order, the pressure changes by +0.21 and −0.20 GPa, which is a bulk modulus of 20.6 GPa. Each 1% of volume changes a by 0.28%, b by 0.13% and c by 0.57%, and the angles too.", "The r²SCAN+rVV10 gap changes by +23 meV when squeezed and by −23 meV when stretched, so dE/d ln V is −2.27 eV and dE/dP is 110.2 meV per GPa.", "The least direct gap changes by −4 meV when squeezed and by +3 meV when stretched, so its dE/d ln V is 0.34 eV and its dE/dP is −16.7 meV per GPa.", "The integral of the spin density's size, which is 0.08 μB per atom, changes by +0.01% when squeezed and by −0.01% when stretched, so d ln m/d ln V is −0.01. The net moment doesn't change.", "A slope of under 1 eV in the volume is within the method's error, so even its sign is unsure.", "The remaining notes are on the crystal's structure and ground state.", "The crystal's relaxation moved far from the starting structure.", "The crystal's strongest bonds, judged by their lengths, formed layers before its relaxation, and now form a three-dimensional network.", "The magnetic order is undecided, since a rougher run with opposed spins, which are slight within the atomic spheres, ended near or below parallel spins and wasn't followed up.", "In r²SCAN+rVV10, a gap as narrow as this crystal's is often half the real one, or less."]}, "run_times": {"this_property": ["r²SCAN+rVV10 relaxation in a fixed cell, 9 runs (13 atoms, 80 k-points, spin-polarised): from 12 s (1 step) to 1.7 min (5 steps) on 16 vCPUs, summing to 5.0 min.", "r²SCAN+rVV10 single point with band energies, 3 runs (13 atoms, 80 k-points, spin-polarised): from 22 s (bands at 93 k-points) to 36 s (bands at 92 k-points) on 16 vCPUs, summing to 94 s.", "Together these used 1.8 vCPU-hours."]}}